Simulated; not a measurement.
{"material": "amorphous SiO₂/largely crystalline HfO₂ with an oxide layer of C, at 10.9×10¹⁴ cations/cm²", "family": "thinner and thicker dipole layers between amorphous silica and largely crystalline hafnia", "design": {"dopant": "C", "codopant": null, "share": 50, "cations": 12}, "added_cations_1e14_per_cm2": {"C": 10.88}, "method": "Learned potentials made this structure. NEP89 quenched the two films, and PET-MAD relaxed them, and then, with every mass set to 25 u, melted the middle of the stack at 5000 K, held it at 3200 K for 4.5 ps, cooled it to 1400 K in 9 ps and then to 100 K, and relaxed it. r²SCAN at 500 eV (PAW, Γ point, dipole correction) then relaxed it for up to 12 steps, towards 0.12 eV/Å. Atoms tagged 0 stayed where the potentials put them, and those tagged 2 moved as one body. The undoped stacks' and crystalline oxides' values were calculated beforehand in the DFT code, with the same PAW files. A threshold shift is the vacuum step of a blank, which is the same stack with a layer of HfO₂, less this stack's. In trials with C alone, at eight cations a cell, no chain of bonds joined the silica to the hafnia in 12 of 16 cells. The shift of such a cell is that of two separate faces with the oxide between them, and not of a bonded gate stack. About half of the carbon was free CO₂. The blank's layer has as many cations as this one. What HSE06 adds to the blank is taken from a blank with eight. No cell was tested for whether bonds still join the silica to the hafnia.", "check_against_measurements": "At this dose the method failed its check. With La, Al and Y, mean shifts from the blank were 0.37 V off, where predicting no shift gives 0.29, though the three came out in the measured order. From the stack with no layer, which wasn't the check's zero, they were 0.20 V off. The measured values were interpolated or scaled from other doses, and the other elements and quantities are unchecked at this one. No measured shift was compared for C.", "limits": "There is no silicon channel, gate metal or fixed charge, and the layer was put at the interface by hand. The potentials have no explicit long-range electrostatics. PET-MAD's energies favour large dipoles more than r²SCAN's do, so it probably exaggerates differences between layers. The slab's free faces can set its gap. The melt's height is fixed by an assumed volume for each oxide, which the added thickness mostly repeats.", "note": "This is one small glass. Its step scatters from glass to glass by 0.6 to 1.2 V, depending on the layer, so only the mean of many is a prediction. A state's shares are as the DFT code divides it among the atoms, and another division would give other shares.", "zero_of_the_shifts": "The blank only adds HfO₂ to HfO₂, which should shift nothing, yet its vacuum step lies 0.41 ± 0.05 V from that of the stack with no layer, for an unknown cause. So the zero of these shifts is unsure by about that much, and those from the blank were mostly more negative than the measured ones.", "left_out_of_the_mean_because": "the gap was under 0.2 eV", "r2SCAN": {"vacuum_step_hafnia_less_silica_eV": -0.727, "slab_gap_eV": 0.008, "highest_filled_state_shares": {"O": 0.95, "Si": 0.0, "Hf": 0.04, "C": 0.02}, "lowest_empty_state_shares": {"O": 0.95, "Si": 0.0, "Hf": 0.04, "C": 0.01}, "threshold_shift_V": 0.166, "largest_force_left_eV_per_angstrom": 1.316, "dopants": {"C": {"effective_coordination_number": 1.98, "oxygen_bond_angstrom": 1.174, "share_of_its_oxygens_on_Si": 0.0, "share_of_its_oxygens_on_Hf": 0.17}}, "Si_O_Si_bridges": 47, "oxygens_on_one_Si": 2, "O_O_bonds": 1}, "structure_from_the_learned_potentials": {"cell_angstrom": [10.5, 10.5, 33.0], "elements": "O O Si Si Si O O O Si O O Si O O Si O Si O Si Si O O O O O Si O Si O O O O Si O Si Si O O Si O O O O Si O O O O O O Si O O Si O O O O O O Si O Si O Si Si O O O Si Si O O O O O O O Hf O O Hf O Hf O Hf Hf O Hf O Hf Hf O O Hf O O O Hf O O O O O O Hf O O Hf O O Hf O O Hf O Hf O Hf O Hf Hf Hf O Hf O Hf O O O Hf O O O O O O O O O Hf O O Hf O O C C O O O O O O C O O O C O O O O O C O O O O C O C O C C C C O O C", "tags": "111000111001100110111010000111100000001000100111101011110011111010111000221111211121221112211211222122211221112111112111122122111212121122111112111111111111111111111111111111111111", "positions_angstrom": [[4.897, 9.453, 10.993], [9.652, 0.738, 10.891], [0.851, 6.462, 11.246], [5.177, 0.056, 7.177], [10.236, 8.836, 7.563], [8.065, 0.122, 8.876], [3.09, 3.333, 12.506], [1.88, 10.313, 10.77], [6.59, 1.204, 12.636], [1.141, 4.42, 7.957], [4.697, 5.555, 5.997], [1.551, 3.38, 11.865], [8.196, 1.414, 12.943], [2.021, 5.082, 5.592], [1.091, 3.98, 6.39], [1.243, 4.983, 11.806], [4.784, 9.286, 12.606], [6.965, 6.523, 7.14], [9.061, 10.018, 10.005], [4.813, 4.864, 9.791], [1.077, 6.37, 9.643], [5.476, 10.496, 8.74], [8.083, 6.781, 9.535], [4.266, 1.364, 6.778], [8.49, 2.088, 7.148], [3.159, 6.142, 6.122], [2.283, 10.496, 5.807], [5.218, 0.351, 10.254], [0.307, 0.392, 13.296], [1.641, 2.512, 10.476], [5.142, 6.263, 10.565], [9.384, 10.019, 6.767], [2.674, 8.983, 6.32], [4.204, 9.258, 6.898], [2.622, 1.268, 6.79], [8.585, 3.684, 6.804], [8.774, 4.814, 7.984], [2.877, 6.382, 7.71], [2.361, 1.151, 9.969], [6.706, 0.15, 6.571], [2.934, 7.616, 5.438], [1.292, 8.655, 7.152], [0.615, 1.634, 21.863], [8.154, 0.487, 7.298], [1.854, 2.555, 6.212], [8.327, 8.932, 10.978], [3.203, 4.73, 9.635], [5.855, 10.352, 13.259], [5.198, 3.664, 10.795], [9.471, 7.399, 7.37], [4.722, 3.606, 12.363], [7.084, 4.106, 6.213], [7.267, 6.667, 12.032], [9.761, 1.339, 12.405], [6.468, 1.045, 11.012], [5.079, 7.727, 12.896], [10.009, 3.853, 5.957], [5.543, 4.683, 8.36], [3.208, 9.551, 12.949], [9.809, 6.787, 11.559], [8.373, 7.297, 11.036], [1.776, 7.718, 11.713], [1.862, 9.31, 12.063], [2.164, 1.002, 8.35], [5.655, 6.433, 12.121], [2.068, 5.464, 8.773], [4.408, 9.242, 20.297], [3.93, 1.324, 10.314], [5.64, 2.465, 13.066], [8.352, 6.4, 8.003], [6.032, 5.204, 6.887], [10.206, 9.215, 9.144], [9.388, 3.365, 25.917], [1.882, 10.226, 25.298], [9.734, 1.819, 23.915], [7.689, 4.406, 23.985], [4.833, 6.311, 17.492], [2.924, 1.268, 14.67], [3.325, 8.626, 25.747], [0.06, 8.438, 23.144], [7.447, 6.897, 25.076], [8.631, 8.706, 22.219], [9.966, 8.709, 27.562], [5.764, 3.591, 24.539], [1.913, 1.631, 27.223], [3.094, 1.589, 25.56], [5.87, 10.362, 20.985], [5.077, 5.776, 24.682], [5.753, 2.96, 20.961], [4.142, 3.408, 25.713], [8.699, 1.446, 25.712], [0.636, 0.126, 23.409], [7.522, 9.1, 23.834], [6.823, 4.782, 26.457], [5.907, 0.136, 24.598], [2.349, 3.516, 21.661], [9.779, 7.059, 25.676], [7.225, 7.772, 27.488], [5.95, 6.646, 26.536], [2.166, 6.813, 21.662], [9.893, 10.2, 25.422], [1.517, 3.581, 25.423], [1.994, 8.677, 27.377], [6.92, 2.025, 25.067], [4.401, 1.449, 21.094], [0.639, 6.952, 27.137], [1.736, 6.841, 25.438], [4.724, 1.669, 24.103], [6.015, 7.438, 23.552], [2.5, 5.074, 23.652], [1.905, 5.056, 27.446], [2.379, 1.485, 20.897], [9.445, 10.481, 22.194], [4.635, 4.346, 20.19], [8.921, 1.908, 21.798], [6.52, 1.397, 19.546], [8.732, 5.269, 25.678], [0.441, 8.612, 19.478], [1.035, 3.395, 23.233], [7.621, 3.668, 21.217], [1.229, 6.856, 23.463], [3.036, 5.202, 25.738], [0.525, 3.414, 27.117], [4.773, 6.841, 22.08], [8.395, 8.569, 26.083], [9.908, 1.449, 27.405], [3.433, 8.519, 21.807], [10.229, 5.399, 23.673], [9.995, 3.707, 21.888], [7.392, 10.362, 26.081], [3.637, 5.135, 21.714], [9.929, 5.24, 27.458], [7.432, 9.207, 20.756], [5.409, 8.417, 25.3], [7.679, 6.847, 22.336], [2.96, 8.153, 23.841], [3.954, 6.792, 26.798], [4.32, 0.05, 25.985], [2.151, 10.094, 22.019], [5.192, 9.425, 22.834], [8.553, 5.026, 22.359], [6.945, 1.292, 22.222], [5.123, 3.96, 22.654], [0.7, 10.299, 27.011], [7.554, 3.931, 17.542], [9.998, 8.096, 16.768], [10.181, 8.48, 20.281], [8.102, 6.554, 15.028], [7.269, 7.351, 15.115], [3.32, 6.34, 14.885], [0.178, 3.263, 15.532], [3.264, 6.545, 19.181], [8.925, 5.741, 14.935], [5.359, 1.462, 16.352], [2.222, 6.58, 14.627], [0.408, 9.497, 12.858], [2.006, 1.698, 23.854], [3.218, 3.365, 15.609], [1.908, 1.345, 18.412], [7.6, 3.038, 15.404], [1.01, 5.013, 16.8], [8.764, 1.482, 19.811], [2.101, 2.476, 19.083], [5.209, 9.831, 17.245], [0.655, 8.132, 16.822], [1.953, 0.314, 19.253], [7.895, 0.953, 17.827], [1.118, 6.814, 14.344], [1.736, 1.257, 17.212], [7.574, 3.462, 16.478], [9.836, 5.651, 18.99], [3.056, 2.298, 15.177], [5.174, 5.088, 12.914], [5.303, 0.396, 16.806], [9.45, 5.66, 20.036], [4.053, 6.421, 18.331], [7.778, 1.261, 18.985], [0.164, 2.719, 12.511], [1.81, 8.144, 16.899], [0.604, 4.124, 16.175]]}, "structure_after_r2SCAN": {"cell_angstrom": [10.5, 10.5, 33.0], "elements": "O O Si Si Si O O O Si O O Si O O Si O Si O Si Si O O O O O Si O Si O O O O Si O Si Si O O Si O O O O Si O O O O O O Si O O Si O O O O O O Si O Si O Si Si O O O Si Si O O O O O O O Hf O O Hf O Hf O Hf Hf O Hf O Hf Hf O O Hf O O O Hf O O O O O O Hf O O Hf O O Hf O O Hf O Hf O Hf O Hf Hf Hf O Hf O Hf O O O Hf O O O O O O O O O Hf O O Hf O O C C O O O O O O C O O O C O O O O O C O O O O C O C O C C C C O O C", "tags": "111000111001100110111010000111100000001000100111101011110011111010111000221111211121221112211211222122211221112111112111122122111212121122111112111111111111111111111111111111111111", "positions_angstrom": [[4.916, 9.406, 10.99], [9.644, 0.71, 10.912], [0.843, 6.428, 11.259], [5.177, 0.056, 7.177], [10.236, 8.836, 7.563], [8.065, 0.122, 8.876], [3.077, 3.288, 12.557], [1.87, 10.255, 10.757], [6.582, 1.177, 12.641], [1.141, 4.42, 7.957], [4.697, 5.555, 5.997], [1.548, 3.345, 11.889], [8.188, 1.394, 12.97], [2.021, 5.082, 5.592], [1.091, 3.98, 6.39], [1.228, 4.942, 11.805], [4.779, 9.259, 12.602], [6.965, 6.523, 7.14], [9.055, 10.002, 10.002], [4.803, 4.846, 9.79], [1.09, 6.369, 9.659], [5.476, 10.496, 8.74], [8.08, 6.763, 9.54], [4.266, 1.364, 6.778], [8.49, 2.088, 7.148], [3.159, 6.142, 6.122], [2.283, 10.496, 5.807], [5.217, 0.316, 10.26], [0.302, 0.359, 13.304], [1.637, 2.462, 10.512], [5.13, 6.239, 10.575], [9.384, 10.019, 6.767], [2.674, 8.983, 6.32], [4.204, 9.258, 6.898], [2.622, 1.268, 6.79], [8.585, 3.684, 6.804], [8.774, 4.814, 7.984], [2.877, 6.382, 7.71], [2.356, 1.11, 9.975], [6.706, 0.15, 6.571], [2.934, 7.616, 5.438], [1.292, 8.655, 7.152], [0.451, 1.687, 22.568], [8.154, 0.487, 7.298], [1.854, 2.555, 6.212], [8.329, 8.912, 10.976], [3.194, 4.714, 9.63], [5.85, 10.323, 13.254], [5.169, 3.642, 10.802], [9.471, 7.399, 7.37], [4.704, 3.579, 12.371], [7.084, 4.106, 6.213], [7.247, 6.664, 12.039], [9.746, 1.315, 12.418], [6.463, 1.017, 11.02], [5.049, 7.697, 12.918], [10.009, 3.853, 5.957], [5.543, 4.683, 8.36], [3.208, 9.562, 12.951], [9.798, 6.751, 11.565], [8.364, 7.276, 11.041], [1.765, 7.667, 11.779], [1.876, 9.267, 12.059], [2.164, 1.002, 8.35], [5.64, 6.41, 12.127], [2.068, 5.464, 8.773], [4.223, 9.39, 21.033], [3.92, 1.273, 10.346], [5.638, 2.442, 13.069], [8.352, 6.4, 8.003], [6.032, 5.204, 6.887], [10.206, 9.215, 9.144], [9.242, 3.444, 26.646], [1.736, 10.305, 26.028], [9.609, 1.937, 24.641], [7.558, 4.491, 24.69], [5.188, 6.376, 18.519], [2.641, 1.311, 15.113], [3.179, 8.705, 26.476], [-0.08, 8.532, 23.859], [7.297, 6.98, 25.8], [8.509, 8.792, 22.922], [9.821, 8.789, 28.291], [5.657, 3.723, 25.316], [1.767, 1.71, 27.952], [2.948, 1.669, 26.29], [5.705, 10.434, 21.772], [4.928, 5.861, 25.411], [5.602, 3.098, 21.727], [3.996, 3.487, 26.442], [8.554, 1.526, 26.442], [0.485, 0.193, 24.161], [7.375, 9.185, 24.538], [6.678, 4.861, 27.187], [5.78, 0.164, 25.366], [2.228, 3.53, 22.432], [9.633, 7.139, 26.405], [7.08, 7.852, 28.217], [5.804, 6.725, 27.266], [2.016, 6.888, 22.378], [9.747, 10.28, 26.151], [1.372, 3.661, 26.153], [1.848, 8.757, 28.106], [6.749, 2.112, 25.845], [4.28, 1.559, 21.797], [0.493, 7.031, 27.866], [1.59, 6.921, 26.167], [4.605, 1.739, 24.82], [5.884, 7.51, 24.288], [2.328, 5.161, 24.374], [1.76, 5.136, 28.175], [2.256, 1.548, 21.698], [9.281, 10.577, 22.961], [4.467, 4.469, 20.951], [8.786, 2.013, 22.54], [6.453, 1.471, 20.304], [8.587, 5.349, 26.407], [0.042, 8.435, 19.831], [0.883, 3.481, 24.0], [7.49, 3.768, 21.943], [1.081, 6.949, 24.197], [2.89, 5.282, 26.467], [0.379, 3.493, 27.847], [4.616, 6.926, 22.818], [8.25, 8.648, 26.812], [9.763, 1.528, 28.134], [3.29, 8.58, 22.537], [10.076, 5.5, 24.395], [9.87, 3.786, 22.626], [7.246, 10.442, 26.81], [3.476, 5.219, 22.492], [9.783, 5.319, 28.187], [7.289, 9.332, 21.492], [5.264, 8.497, 26.029], [7.551, 6.939, 23.063], [2.796, 8.248, 24.558], [3.809, 6.872, 27.528], [4.175, 0.129, 26.714], [2.026, 10.202, 22.76], [5.043, 9.504, 23.562], [8.432, 5.134, 23.079], [6.782, 1.422, 22.962], [4.973, 4.041, 23.414], [0.555, 10.378, 27.74], [7.055, 3.806, 18.221], [10.527, 9.448, 16.615], [9.983, 8.436, 20.8], [7.944, 7.592, 16.058], [7.229, 8.464, 15.817], [4.04, 6.517, 15.697], [-0.096, 3.94, 16.488], [3.29, 6.849, 19.788], [8.657, 6.713, 16.29], [4.954, 0.996, 17.145], [2.974, 6.566, 15.24], [0.429, 9.482, 12.874], [1.876, 1.775, 24.558], [3.028, 3.437, 15.961], [1.677, 1.44, 19.182], [7.132, 3.136, 15.999], [1.177, 5.499, 17.645], [8.696, 1.583, 20.536], [1.906, 2.551, 19.815], [5.421, 9.434, 18.153], [1.173, 9.294, 16.675], [1.674, 0.402, 19.964], [7.778, 0.935, 18.626], [1.901, 6.615, 14.781], [1.502, 1.393, 17.96], [7.095, 3.463, 17.109], [9.219, 5.387, 19.509], [2.832, 2.366, 15.55], [5.138, 5.07, 12.923], [5.186, -0.037, 17.641], [9.086, 5.588, 20.612], [4.242, 6.612, 19.149], [7.685, 1.322, 19.784], [0.162, 2.685, 12.553], [2.319, 9.108, 16.734], [0.542, 4.717, 17.064]]}, "run_times": ["melt and quench of 2 cells with the learned potential PET-MAD, 64 runs (180 atoms): 2,877 to 6,051 s each on 4 vCPUs (AMD EPYC, Intel Xeon).", "r²SCAN relaxation, 117 runs (180 atoms): 285 to 1,718 s each on 16 vCPUs (AMD EPYC, Intel Xeon).", "HSE06 single point, 3 runs (180 atoms): 545 to 676 s each on 16 vCPUs (AMD EPYC).", "r²SCAN relaxation, 4 runs (180 atoms): 902 to 1,943 s each on 16 vCPUs (AMD EPYC, Intel Xeon)."]}